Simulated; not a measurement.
{"formula": "SrAl2Po4", "space_group": "Cccm", "property": "electric field gradients and quadrupole couplings", "method": {"name": "r²SCAN+rVV10", "program": "dft", "known_error": "In our tests on 74 crystals, 83 quadrupole couplings of various elements lay typically 10% from the measured ones, and within 25% four times in five, though small ones can be far off."}, "notes": ["The gradients are for atoms at rest. Vzz is the tensor's principal value of largest size. A coupling is the size of eQVzz/h, for the isotope's tabulated quadrupole moment Q (Stone, IAEA, INDC(NDS)-0833, 2021). A site's number counts its element's sites in the structure's order.", "Spin–orbit coupling is left out, which can move the gradients at and beside Po. In our tests it moved some heavy elements' by next to nothing, and Bi's in Bi₂Se₃ by over half.", "We haven't compared a gradient at Po1 and Po2 with measurement, so the known error doesn't cover it.", "The remaining notes are on the crystal's structure and ground state.", "Nearly all the compounds of Po from which the hull is built are copies of like elements' compounds, so a missing competing phase is likelier than usual.", "Without spin–orbit coupling, the gap in r²SCAN+rVV10 of a compound of Pb, Bi or Po can be far wider than the real one, as it is in PbTe and Bi₂Te₃.", "With spin–orbit coupling a gap in r²SCAN+rVV10 is usually too narrow, so it needn't be nearer the real one than the gap without."], "caution": "Some of these results are doubtful; see the notes after them.", "values": {"sites": {"Sr": {"Vzz_1e21_V_per_m2": 1.83, "asymmetry": 0.63, "isotope": "87Sr", "quadrupole_coupling_size_MHz": 13.5, "highest_NQR_line_MHz": 2.18}, "Al": {"Vzz_1e21_V_per_m2": -0.127, "asymmetry": 0.93, "Vzz_axis": "at 43° to its shortest bond (to Po)", "isotope": "27Al", "quadrupole_coupling_size_MHz": 0.451, "highest_NQR_line_MHz": 0.121}, "Po1": {"Vzz_1e21_V_per_m2": -57.9, "asymmetry": 0.23}, "Po2": {"Vzz_1e21_V_per_m2": -57.8, "asymmetry": 0.28}}}, "structure": {"cell": {"a": 6.898, "b": 12.022, "c": 12.046}, "sites": [["Sr", "4a", 0, 0, 0.25], ["Al", "8l", 0.0009, 0.2555, 0], ["Po", "8k", 0.25, 0.25, 0.1765], ["Po", "8l", 0.2415, 0.9262, 0]], "relaxed_in": "r²SCAN+rVV10", "starting_structure": "a guess, made by putting other elements into another crystal's structure, with its cell estimated from like compounds, by learned potentials and a fit to DFT's volumes"}, "ground_state": {"method": "r²SCAN+rVV10", "program": "dft", "energy_above_hull_meV_per_atom": 0, "magnetic_order": "none"}, "notes_on_the_results": {"notes": ["By Löwdin's projections, Al's p orbital along the axis of Vzz holds 0.59 electrons, and the two across it 0.62 each on average. These counts move charge from anions to cations, so they compare only between sites with like neighbours, and to about 0.03 electron. In our tests an imbalance of under 0.2 electron followed the gradient poorly.", "Where the asymmetry is near 1, Vzz's sign and axis say little."]}, "run_times": {"this_property": ["r²SCAN+rVV10 single point with electric field gradients (14 atoms, 108 k-points): 18 s on 16 vCPUs (Intel Xeon).", "r²SCAN+rVV10 single point (14 atoms, 108 k-points): 21 s on 16 vCPUs (Intel Xeon).", "Together these used 10 vCPU-minutes."]}}